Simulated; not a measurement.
{"formula": "YScPt2Sb2", "space_group": "Pm", "property": "orbital make-up of the electronic states", "method": {"name": "r²SCAN, with Löwdin's projections of the states", "program": "our DFT code", "known_error": "In our tests on 61 crystals, our DFT code and VASP agreed within 0.05 eV on a centre and 1 point on a share nine times in ten, but another choice of orbitals often changes a share by 10 to 60% of itself, and typically moves a centre by 0.1 eV, or by 0.3 for an early metal's d and 0.7 for a metal's p."}, "notes": ["Our DFT code projects the states on free atoms' orbitals, made orthogonal by Löwdin's method, and our own script averages over energy, so counts and shares are approximate.", "A shell's centre is the mean energy of the middle 80% of its filled states, over all its element's atoms, and its marks are the means around their 10% and 90% points. Its count includes its share of the bonds, so a formally empty shell has one too.", "Energies are from the valence-band top, and states are counted down to −12 eV, or −17 for Y 4d, Sc 3d, Sb 5s and Sb 5p. A shell may have gaps between its marks, so its centre is a mean and needn't be a level. Weight in a distant band can pull a mark far out, and the centre too.", "The shares of the highest filled and the lowest empty state are means over any states that are degenerate with them. Those within 0.3 eV can differ, since a flatter band nearby can outweigh that state.", "The rest of the states lies in shells that aren't named, such as most elements' outer s, or in no orbital, as between the atoms. Most metals' empty p shells aren't projected on, so their neighbours' counts and shares take in part of that weight.", "The d shells of Y and Sc are wide enough to take in part of the neighbours' states, so their weight in the filled states can be too high.", "These states are calculated without spin–orbit coupling, which would split Pt 5d and Sb 5p.", "The remaining notes are on the crystal's structure and ground state.", "With spin–orbit coupling a gap in r²SCAN is usually too narrow, so it needn't be nearer the real one than the gap without."], "caution": "The crystal's structure or ground state is in some doubt; see the notes after the results.", "values": {"filled_shells": {"Y 4d": {"electrons_per_atom": 2.2, "centre_eV": -3.13, "lower_mark_eV": null, "upper_mark_eV": -0.9}, "Sc 3d": {"electrons_per_atom": 1.8, "centre_eV": -2.62, "lower_mark_eV": -6.2, "upper_mark_eV": -0.8}, "Pt 5d": {"electrons_per_atom": 9.0, "centre_eV": -4.01, "lower_mark_eV": -5.2, "upper_mark_eV": -2.4}, "Sb 5s": {"electrons_per_atom": 1.6, "centre_eV": -10.28, "lower_mark_eV": -11.0, "upper_mark_eV": -5.6}, "Sb 5p": {"electrons_per_atom": 3.7, "centre_eV": -3.65, "lower_mark_eV": -6.0, "upper_mark_eV": -1.2}}, "shares_within_0.3_eV_of_the_valence_band_top_percent": {"Sc 3d": 37, "Y 4d": 29, "Sb 5p": 20, "Pt 5d": 5, "the rest": 8}, "shares_within_0.3_eV_of_the_conduction_band_bottom_percent": {"Y 4d": 26, "Sc 3d": 23, "Pt 5d": 22, "Sb 5p": 20, "Sb 5s": 2, "the rest": 8}, "shares_of_the_highest_filled_state_percent": {"Sc 3d": 43, "Y 4d": 34, "Sb 5p": 13, "Pt 5d": 1, "the rest": 9}, "shares_of_the_lowest_empty_state_percent": {"Y 4d": 28, "Pt 5d": 25, "Sc 3d": 21, "Sb 5p": 21, "the rest": 5}}, "structure": {"cell": {"a": 9.158, "b": 4.574, "c": 13.724, "beta": 109.41}, "sites": [["Y", "1a", 0, 0, 0], ["Y", "1a", 0.2502, 0, 0.498], ["Y", "1a", 0.5024, 0, 0.9998], ["Y", "1b", 0.1242, 0.5, 0.7469], ["Sc", "1a", 0.7472, 0, 0.496], ["Sc", "1b", 0.3766, 0.5, 0.2498], ["Sc", "1b", 0.6262, 0.5, 0.7463], ["Sc", "1b", 0.8747, 0.5, 0.2502], ["Pt", "1a", 0.1875, 0, 0.8737], ["Pt", "1a", 0.4418, 0, 0.3701], ["Pt", "1a", 0.6859, 0, 0.8661], ["Pt", "1a", 0.9294, 0, 0.3708], ["Pt", "1b", 0.0665, 0.5, 0.133], ["Pt", "1b", 0.3244, 0.5, 0.6264], ["Pt", "1b", 0.5679, 0.5, 0.1322], ["Pt", "1b", 0.8036, 0.5, 0.6178], ["Sb", "1a", 0.1258, 0, 0.2512], ["Sb", "1a", 0.3793, 0, 0.7484], ["Sb", "1a", 0.6262, 0, 0.2504], ["Sb", "1a", 0.8694, 0, 0.7433], ["Sb", "1b", 0.2524, 0.5, 0.0032], ["Sb", "1b", 0.5019, 0.5, 0.495], ["Sb", "1b", 0.751, 0.5, 0.9988], ["Sb", "1b", 0.994, 0.5, 0.4956]], "relaxed_in": "r²SCAN", "starting_structure": "a calculated one from the Open Quantum Materials Database"}, "ground_state": {"method": "r²SCAN", "program": "our DFT code", "energy_above_hull_meV_per_atom": 10, "magnetic_order": "none"}, "notes_on_the_results": {"notes": ["Part of Y 4d lies far down, among the s bands, which pull its lower mark down to −7.7 eV, so that isn't given as a value.", "The remaining notes are on the crystal's structure and ground state.", "The ground state's band edges weren't searched for again with spin–orbit coupling, so its gap with that may be too wide.", "Without spin–orbit coupling, a narrow gap in r²SCAN of a compound of Sb, Te, Hg or Tl can be too wide as well as too narrow."]}, "run_times": {"this_property": ["Our DFT code, r²SCAN single point with density of states (24 atoms, 84 k-points, 420-point k-mesh for the density of states): 4.4 min on 16 vCPUs (AMD EPYC)."]}}